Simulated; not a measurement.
{"formula": "C10H14CoN2O10P2", "space_group": "P2_1/c", "property": "magnetic ground state among collinear orders", "method": {"name": "r²SCAN+rVV10", "program": "dft", "known_error": "On insulators without a U in our tests, it told rightly whether a magnet has a net moment or is an antiferromagnet in 124 of 135, missed measured ordered moments by 0.4 μB on average, and gave an order to 9 of 22 that really have none. Its competing phases and elements may have used any of our builds. Put on one zero, their energies agreed within 0.13 meV per atom in nine of ten, but about one magnetic run in fifty ended in another state."}, "notes": ["The moments are spins alone, and a site's is that within a sphere whose radius is about 0.4 of its atom's shortest bond.", "A label such as O3 counts that element's sites, in the structure's order.", "Without a U, the gap in r²SCAN+rVV10 of a compound with moments on an open d shell can be several times too narrow."], "caution": "Some of these results are doubtful; see the notes after them.", "values": {"magnetic_order": "ferromagnetic", "kind_of_order_is_decided_in_this_method": false, "net_moment_μB_per_formula_unit": 3.0, "magnetisation_T": 0.092, "site_moments_μB": {"Co": 2.58, "O3": 0.03}, "list_of_orders": [{"order": "spins opposed in all of the Co–Co pairs at 4.73 Å and all at 9.10 Å", "energy_meV_per_magnetic_atom": -0.6}, {"order": "spins opposed in all of the Co–Co pairs at 4.73 Å and half at 9.10 Å", "energy_meV_per_magnetic_atom": -0.6}, {"order": "spins opposed in all of the Co–Co pairs at 4.73 Å and none at 9.10 Å", "energy_meV_per_magnetic_atom": -0.5}, {"order": "spins opposed in none of the Co–Co pairs at 4.73 Å and all at 9.10 Å", "energy_meV_per_magnetic_atom": -0.1}, {"order": "parallel spins", "energy_meV_per_magnetic_atom": 0}]}, "structure": {"cell": {"a": 4.727, "b": 11.547, "c": 14.056, "beta": 98.7}, "sites": [["N", "4e", -0.0009, 0.0844, 0.1998], ["H", "4e", 0.1592, 0.0419, 0.719], ["H", "4e", 0.181, 0.0082, 0.4294], ["H", "4e", 0.4494, 0.6266, 0.5453], ["H", "4e", 0.4171, 0.6792, 0.9178], ["H", "4e", 0.4968, 0.5218, 0.6107], ["H", "4e", 0.4574, 0.6667, 0.0803], ["H", "4e", 0.5214, 0.2246, 0.7661], ["Co", "2a", 0, 0, 0], ["C", "4e", -0.0028, 0.0268, 0.2833], ["C", "4e", 0.1787, 0.175, 0.1926], ["C", "4e", 0.1874, 0.0565, 0.3639], ["C", "4e", 0.3754, 0.2045, 0.2723], ["C", "4e", 0.3841, 0.1447, 0.3584], ["P", "4e", 0.15, 0.2457, 0.0759], ["O", "4e", 0.1371, 0.6987, 0.9481], ["O", "4e", 0.1777, 0.5522, 0.378], ["O", "4e", 0.2292, 0.1548, 0.0069], ["O", "4e", 0.3458, 0.5766, 0.5848], ["O", "4e", 0.3819, 0.1571, 0.5946]], "relaxed_in": "r²SCAN+rVV10", "starting_structure": "a measured one from the Crystallography Open Database"}, "ground_state": {"method": "r²SCAN+rVV10", "program": "dft", "energy_above_hull_meV_per_atom": 280}, "notes_on_the_results": {"notes": ["By their coarse meshes of k-points, the list's energies can be several meV off.", "The lowest orders that were compared lie within 1 meV per magnetic atom of each other, so in this method the crystal would order only below about 10 K, if at all, unless other pairs of spins couple more strongly.", "Its volume ends 6% smaller than in the measured structure from which it began. The calculation leaves out thermal and zero-point expansion.", "The magnetic order is undecided, since the lowest states are too close to rank with confidence. One of them has opposed spins and no net moment, and the values are for another.", "No state is clearly lower than this one, of those found from seven collinear starts. The list's distances and energies, per Co, are from rougher runs with fewer k-points, on the structure relaxed from parallel spins. With the full k-points, and relaxed only where that promised a gain, the best other state lies 0.6 meV per Co lower. That is so slight that parallel spins are shown by convention. The gap depends on the order: in r²SCAN+rVV10 and on the same k-points, another state, with opposed spins and no net moment, has a gap that is 0.11 eV wider. The list leaves out further states, from 0.0 up."]}}